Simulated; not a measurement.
{"formula": "W3Mo8", "space_group": "C2/m", "property": "Bader charges", "method": {"name": "r²SCAN, with Bader's analysis of the density", "program": "our DFT code", "known_error": "In our tests on over 100 crystals, our DFT code's and VASP's mean charges of an element differed by 0.01 e in the median, and by about 0.3 e at most, in perchlorates, where our DFT code's match a calculation with all the electrons."}, "notes": ["A Bader charge is not an oxidation state: in a salt it's usually smaller, and in an alloy it also counts how the atoms share the space.", "Our own script averages the atoms' charges, and gives any maximum of the density on a bond between two like atoms of a non-metal or metalloid to those atoms.", "Electrons between the atoms, as in an electride, count as an atom's unless the density has a maximum there.", "The values leave out spin–orbit coupling."], "values": {"mean_charges_e": {"W": -0.13, "Mo": 0.05}, "mean_basin_volumes_Å3": {"W": 16.8, "Mo": 15.3}}, "structure": {"cell": {"a": 9.978, "b": 3.156, "c": 11.377, "beta": 105.27}, "sites": [["W", "2a", 0, 0, 0], ["W", "4i", 0.0911, 0, 0.6363], ["Mo", "4i", 0.1818, 0, 0.2727], ["Mo", "4i", 0.2728, 0, 0.9092], ["Mo", "4i", 0.3638, 0, 0.5457], ["Mo", "4i", 0.4546, 0, 0.1818]], "relaxed_in": "r²SCAN", "starting_structure": "a calculated one from the Alexandria database"}, "ground_state": {"method": "r²SCAN", "program": "our DFT code", "energy_above_hull_meV_per_atom": 3, "magnetic_order": "none"}, "run_times": {"this_property": ["Our DFT code, r²SCAN single point with Bader charges (11 atoms, 540 k-points): 22 s on 16 vCPUs (AMD EPYC)."]}}